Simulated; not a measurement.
{"formula": "FePd6Sn", "space_group": "P4/mmm", "property": "altermagnetism and spin splitting", "method": {"name": "r²SCAN", "program": "dft", "known_error": "Its classing of a given order agreed with a second analysis for all 137 antiferromagnets in our tests, so it is as sure as the calculated order and structure."}, "notes": ["The values leave out spin–orbit coupling.", "The remaining notes are on the crystal's structure and ground state.", "r²SCAN puts the magnetic metals Cr, Fe and Co too low in energy beside many of their compounds, so one that has been made can seem unstable, most of all where that element is among its competing phases.", "r²SCAN can give a metal moments that are too large, or that the real one lacks, and can choose the wrong order."], "structure": {"cell": {"a": 3.95, "c": 7.805}, "sites": [["Fe", "1a", 0, 0, 0], ["Pd", "1c", 0.5, 0.5, 0], ["Pd", "1d", 0.5, 0.5, 0.5], ["Pd", "4i", 0, 0.5, 0.2394], ["Sn", "1b", 0, 0, 0.5]], "relaxed_in": "r²SCAN", "starting_structure": "a calculated one from the Alexandria database"}, "values": {"is_altermagnet": false, "largest_spin_moment_within_a_sphere_μB": 3.62}, "ground_state": {"method": "r²SCAN", "program": "dft", "energy_above_hull_meV_per_atom": 20, "magnetic_order": "antiferromagnetic"}, "notes_on_the_results": {"notes": ["In the calculated order, spins are parallel out to 5.59 Å, and opposed in all of the Fe–Fe pairs at 7.80 Å and in none at 7.90 Å. The real crystal's pattern can be another.", "It isn't an altermagnet, since a translation takes one spin's atoms to the other's, which makes the two spins' bands the same at every k-point. None of the orders that were searched is one."]}}